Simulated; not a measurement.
{"formula": "YMgSn", "space_group": "I4/mmm", "property": "electric field gradients and quadrupole couplings", "method": {"name": "r²SCAN", "program": "dft", "known_error": "In our tests on 74 crystals, 83 quadrupole couplings of various elements lay typically 10% from the measured ones, and within 25% four times in five, though small ones can be far off."}, "notes": ["The gradients are for atoms at rest. Vzz is the tensor's principal value of largest size. A coupling is the size of eQVzz/h, for the isotope's tabulated quadrupole moment Q (Stone, IAEA, INDC(NDS)-0833, 2021).", "Spin–orbit coupling is left out, which can move the gradients at and beside Sn. In our tests it moved some heavy elements' by next to nothing, and Bi's in Bi₂Se₃ by over half."], "caution": "Some of these results are doubtful; see the notes after them.", "values": {"sites": {"Y": {"Vzz_1e21_V_per_m2": 1.81, "asymmetry": 0.0}, "Mg": {"Vzz_1e21_V_per_m2": 0.44, "asymmetry": 0.35, "Vzz_axis": "at right angles to c", "isotope": "25Mg", "quadrupole_coupling_size_MHz": 2.1, "highest_NQR_line_MHz": 0.615}, "Sn": {"Vzz_1e21_V_per_m2": 6.48, "asymmetry": 0.0}}}, "structure": {"cell": {"a": 4.396, "c": 15.887}, "sites": [["Y", "4e", 0, 0, 0.1663], ["Mg", "4c", 0, 0.5, 0], ["Sn", "4e", 0, 0, 0.3643]], "relaxed_in": "r²SCAN", "starting_structure": "a calculated one from the Alexandria database"}, "ground_state": {"method": "r²SCAN", "program": "dft", "energy_above_hull_meV_per_atom": 0, "magnetic_order": "none"}, "notes_on_the_results": {"notes": ["At Y and Sn, a coarser mesh of k-points may change the gradient by up to a quarter, or by 0.04 × 10²¹ V/m² where it is small.", "The remaining notes are on the crystal's structure and ground state.", "Learned potentials relaxed some other structures of this formula and put them higher, and DFT didn't calculate them, so one may still be lower."]}, "run_times": {"this_property": ["r²SCAN single point with electric field gradients (6 atoms, 2,700 k-points): 8 s on 16 vCPUs (AMD EPYC).", "r²SCAN single point with electric field gradients (6 atoms, 1,200 k-points): 13 s on 4 vCPUs (AMD EPYC).", "Together these used 3.0 vCPU-minutes."]}}